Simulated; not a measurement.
{"formula": "SrCa2Pd2Pt7", "space_group": "R-3m", "property": "pair of antisites", "of": {"defect": "Pd and Pt on each other's sites", "charge": 0}, "method": {"name": "r²SCAN supercell, relaxed in a fixed cell", "program": "dft", "known_error": "It wasn't checked against measurement; in our tests larger cells changed it by up to 0.52 eV, and may change it by more where the two atoms aren't neighbours or leave their sites."}, "notes": ["Two nearby atoms of unlike elements, from among Ca, Pd, Pt and Sr, were exchanged in a supercell of 48 atoms that repeats every 10.8 Å, and all atoms were relaxed in the fixed cell.", "An element's sites are numbered in the order in which the structure lists them.", "The values leave out spin–orbit coupling."], "structure": {"cell": {"a": 5.396, "c": 26.492}, "sites": [["Sr", "3a", 0, 0, 0], ["Ca", "6c", 0, 0, 0.1414], ["Pd", "6c", 0, 0, 0.332], ["Pt", "3b", 0, 0, 0.5], ["Pt", "18h", 0.1651, 0.8349, 0.248]], "relaxed_in": "r²SCAN", "starting_structure": "a calculated one from the Open Quantum Materials Database"}, "values": {"energy_to_exchange_two_nearby_atoms_eV": 0.36}, "ground_state": {"method": "r²SCAN", "program": "dft", "energy_above_hull_meV_per_atom": 0, "magnetic_order": "none"}, "notes_on_the_results": {"notes": ["The cheapest pair that stays exchanged is Pd–Pt2 (2.71 Å), whose exchange takes 0.36 eV.", "The mean distance to the atoms that were nearest to each site goes from 2.75 to 2.73 Å with Pt on Pd's site (1 Pd and 5 Pt) and from 2.71 to 2.71 Å with Pd on Pt2's site (6 Pt and 1 Pd).", "A learned potential (PET-OMat) gave DFT its first guesses, and found no other low minimum by pushing the atoms around this pair, leaving aside any in which it goes back. Also relaxed: Pd–Pt2 (2.78 Å), at the same energy; Pd–Pt1 (4.45 Å), 0.07 eV higher; Ca–Sr (3.75 Å), 0.10 eV higher; Pt2–Sr (5.18 Å) from its first guess, 5.59 eV higher; Pt2–Sr (5.20 Å) from its first guess, 5.72 eV higher; Pt2–Sr (5.20 Å) from a pushed guess, 5.76 eV higher; Pt2–Sr (5.18 Å) from a pushed guess, 5.76 eV higher. Part of that comparison is only on the relaxation's coarser k-points. Pt2–Sr (3.52 Å) doesn't count, since on relaxing one of the two atoms goes back to its own site. Further pairs were relaxed only with that potential, which puts Ca–Pd (5.05 Å), Ca–Pd (4.90 Å), Ca–Pd (4.85 Å) and 5 more higher, though it can misrank them."]}, "run_times": {"this_property": ["The learned potential PET-OMat, relaxations of a supercell with an antisite pair, 2 runs (48 atoms): 31 s (2 defect positions) and 33 s (13 defect positions) on 16 vCPUs (Intel Xeon).", "r²SCAN relaxation in a fixed cell, 11 runs (48 atoms, 16 k-points): from 18 s (4 steps) to 1.9 min (16 steps) on 16 vCPUs, summing to 8.3 min.", "r²SCAN single point, 25 runs: from 12 s (12 atoms, 784 k-points) to 8.0 min (48 atoms, 196 k-points) on 16 vCPUs, summing to 39 min.", "r²SCAN single point (12 atoms, 64 k-points): 9 s on 4 vCPUs (AMD EPYC).", "Together these used 13 vCPU-hours.", "Its runs, timed or not, include those on the perfect crystal."]}}